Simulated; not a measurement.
{"film": "amorphous In₂O₃ (in cells of 150 atoms)", "defect": "an oxygen vacancy", "series": "Oxygen vacancies in amorphous In₂O₃ (in cells of 150 atoms), from site to site", "method": "Plane-wave PAW DFT in our DFT code, at the one k-point (¼, ¼, ¼) and at the film's own fixed lattice. r²SCAN found the structures, with the middle of a smooth cutoff at 330 eV in the searches and then at 540 eV. HSE06, DD-PBE0 and HISS are single points at those structures, at 510 eV. DD-PBE0 has 1/ε∞ = 0.238 of exact exchange, by the film's calculated ε∞, and HISS is a double range-separated hybrid. An even number of electrons was relaxed without spin, and then tested for a lower magnetic state in r²SCAN, but in the hybrids only at saddles with a narrow gap. \"HSE06, relaxed\" is no single point, but has each structure converged again in HSE06. At each charge DFT relaxed starting structures about the site, and for a full shell that stayed there a learned potential proposed more. The lowest form at the site was taken, which needn't be the lowest in the cell. Where hops were searched, it then settled, step by step, into any lower minimum that it reaches with its electrons kept, either over less than 0.2 eV or, if that minimum is no hop away, by a way no higher than its lowest hop. Values are for the settled form unless they say otherwise. A vacancy lies at that O site of the perfect film which is left over when all O are matched to those by the least movement, so it can move while trapped electrons stay on some of the same metals. An ionised one often settles at another site, and its main level then includes that move. Annealing, which wasn't done, would let an ionised one find lower sites and the glass close up further about it, and so raise its levels. Where no other start held two electrons, some moved metals or an O by 1 to 3 Å to make room for them, and how fast such a form arises is unknown. A formation energy has the Fermi level at the conduction edge, counts O from ½O₂ and H from ½H₂ at rest, and has Kumagai and Oba's correction for a charge's images. A level (q/q′) is the Fermi level at which those charges tie. Levels are counted from the same method's conduction edge in the perfect cell, with its atoms at rest, so a negative one is in the gap and a positive one in the band. That edge is at Γ, from a 2×2×2 mesh. Electrons that spread over more than a quarter of the atoms are the band's, and give no value. Atoms' shares and charges, lengths and harmonic wavenumbers are r²SCAN's. A free energy adds the ideal gas and three modes for each atom that comes or goes, and no other change in the film's vibrations or edges. To see whether the glass itself had relaxed, each full shell's form was undone, with any missing O put back in the best of up to 25 holes. A form one hop away wasn't, and may include such a gain. It's the end of one of the lowest few hops, and others may end lower. A metal counts as bonded to O and to H within 2.65 and 2.45 Å for In. A bond to O is broken or made if it passes that by 0.15 Å on both sides. Coordinates are in Å from the O, the vacant site, the H or the middle of two H.", "film's_making": "The film is modelled by 6 cubic and periodic cells of 150 atoms, with no surface and no hydrogen of their own. They're fully oxidised (In at +3), so no cation dopes them, and they have no carriers. A learned potential cooled each from a melt, at 30 K/ps from 1,900 to 700 K, at no pressure. 6 more of this film's cells were dropped for beginning to crystallise. r²SCAN relaxed the cells to zero pressure, though a cube keeps a shear stress, mostly of 1 to 2 GPa, and aged them: it put a vacancy (neutral, and +2) or a proton at each O, or a hydride beside each metal atom, relaxed, undid that and relaxed again, and kept forms that were over 0.04 eV lower with no O–O or metal–metal bond. A wider search can still find lower ones. A sputtered or ALD film isn't made so, and its structure may differ.", "known_errors": "A random sample of defects was repeated, across some tens of amorphous oxides of In or Sn with various other cations. At the same structures, 34 r²SCAN levels differed in VASP by 0.03 eV, and 70 formation energies by 0.05 (root mean squares; 2 and 4% of the gap). From each method's conduction edge, 136 levels lay on average 0.53 eV higher in r²SCAN than in the RPA with G₀W₀'s edge, and 0.38 higher in HSE06 (20 and 14% of G₀W₀'s gap). DD-PBE0's and HISS's differed from the RPA's by 2 and 4% of it (root mean squares), though their gaps are 19 and 23% wider. None of those was a one-electron level, or that of a hydroxyl's own search. The following tests are of the same methods in amorphous In–Ga–Zn oxides, and not in this film. At 34 sites r²SCAN's search was repeated with twice the effort and another seed. Of their 60 forms, 49 kept their energy within 0.05 eV. Seven came out lower, by up to 0.4 eV (about 30% of r²SCAN's gap), and four higher, by up to 0.75. Forms in five compositions were relaxed again in cells eight times as large, in r²SCAN at the lower cutoff and with no new search. Some bare vacancies then gave their electrons to the band, and fell by 0.4 to 1.5 eV (30% of r²SCAN's gap or more), so the small cell can hold forms that a film wouldn't. They were all three neutral ones whose filled level lay within 0.3 eV of the conduction edge, three of 13 from there to 0.7, and seven of nine at +1 within 0.6, but none of 13 deeper forms. With electrons kept at the defect, 39 levels moved by 0.05 eV (root mean square; 4% of that gap), and 81 formation energies by 0.06, but 20 others, in which more than five atoms move over 0.5 Å, by 0.18 (15%). Where the ionised vacancy barely stays at its site, how far it settles depends on the search. ", "lab_check": "Nothing that this method gives for defects in this film has been checked against measurements. Against six measured amorphous oxides with Sn or Mg, HSE06's gaps were on average 31% too narrow, and HISS's and DD-PBE0's 12 and 15% off (root mean squares). What follows is of the same method in oxides of In, Ga and Zn alone. We found no measured thermodynamic level or formation energy of this defect in an amorphous film, so those and their trends with composition are unchecked. In crystalline ZnO, each method makes the vacancy deep, with no stable +1 charge, as is observed. Its filled level's depth there was 32% (1.0 eV) less than its absorption peak's energy in HSE06, which misses our bar of 0.8 eV, and 9 to 11% less in DD-PBE0 and HISS. With no bar set, 53 neutral vacancies' filled levels in amorphous InGaZnO₄ were compared with the mean optical depths of states in two sorts of transistor, which were put down to vacancies only by comparison with DFT. On average HSE06's were 17 and 31% too shallow, DD-PBE0's 36 and 13% too deep, and HISS's within 15%. HSE06's gap of amorphous InGaZnO₄ is 21% under measured ones, and DD-PBE0's and HISS's are 8 to 9% over.", "cell": {"atoms": "In60 O90", "side_Å": 12.55, "film's_density_g/cm³": 7.01}, "site": "cell 3, site 67 (In4), an O that was chosen at random, apart from its cell's others", "that_O_in_the_perfect_film": {"its_metals_(and_how_many_O_each_has)": "In at 2.01 Å (5 O), In at 2.10 Å (6 O), In at 2.15 Å (5 O), In at 2.59 Å (6 O)", "Bader_charge_e": -1.29, "electron's_potential_energy_over_the_mean_at_O_eV": -0.0, "atoms_within_3.5_Å_xyz": "O 0.00 0.00 0.00; In 0.81 1.30 1.30; In 0.33 0.32 -2.05; In 0.37 -2.10 0.30; In -2.58 -0.18 0.00; O -1.78 0.29 -1.89; O -1.47 -1.78 1.32; O 0.29 -2.00 -1.85; O 2.33 1.01 -1.51; O 0.54 -0.14 2.92; O -2.51 0.79 1.82; O 0.66 3.21 0.25; O 2.91 1.05 1.40; O 1.99 -2.32 1.51; In -1.54 -0.50 3.07"}, "cell's_gap_eV": {"r²SCAN": 1.03, "HSE06": 1.96, "DD-PBE0": 2.54, "HISS": 2.91, "HSE06, relaxed": 2.03}, "calculated_static_permittivity_in_the_correction": 16.6, "charges": [{"charge": "+2", "starting_structures": "22, of which 22 went to another place or bonding", "has_settled_at_another_O_site": {"its_metals_(and_how_many_O_each_has)": "In at 2.10 Å (6 O), In at 2.14 Å (6 O), In at 2.16 Å (6 O)", "Bader_charge_e": -1.29, "electron's_potential_energy_over_the_mean_at_O_eV": 0.68}, "from_the_chosen_site_Å": 7.63, "film's_change": {"furthest_move": "O by 2.43 Å", "move_over_0.5_Å": "6 O", "bonds_broken": "8 In–O", "bonds_made": "7 In–O"}, "atoms_within_3.5_Å_xyz": "O 0.94 1.34 1.27; O -0.39 1.40 -1.71; In -1.42 -0.40 -1.90; In 1.87 -1.49 -0.52; In -0.27 2.56 0.02; O 0.42 -1.55 -2.05; O -0.65 -1.01 2.64; O -2.33 -1.68 -0.39; O 0.65 -2.88 1.00; O -2.30 2.11 0.28; In 0.04 0.94 3.06; O 2.68 0.07 -1.75; In -1.47 -2.60 1.30; O 2.87 -1.13 1.24", "formation_energy_eV": {"r²SCAN": 0.51, "HSE06": 0.55, "DD-PBE0": 1.07, "HISS": 1.57, "HSE06, relaxed": 0.62}, "of_which_the_images'_correction_in_r²SCAN_eV": 0.26}, {"charge": "+1", "starting_structures": "2, of which 1 gave electrons to the conduction band", "trapped_electrons": {"of_the_highest_filled_level": "In with 4 O has 26% (and gains 0.45 e), In with 5 O has 5% (and gains 0.12 e)", "closest_of_those_metals": "In–In at 3.39 Å, against 3.53 in the perfect film"}, "film's_change": {"furthest_move": "O by 0.33 Å"}, "trapped_electrons'_Kohn–Sham_level_eV": {"r²SCAN": -0.3, "HSE06": -0.73, "DD-PBE0": -1.29, "HISS": -1.28, "HSE06, relaxed": -0.77}, "formation_energy_eV": {"r²SCAN": 2.77, "HSE06": 2.79, "DD-PBE0": 3.04, "HISS": 3.69, "HSE06, relaxed": 2.81}, "of_which_the_images'_correction_in_r²SCAN_eV": 0.11}, {"charge": "0", "starting_structures": "35, of which 9 gave electrons to the conduction band", "trapped_electrons": {"of_the_highest_filled_level": "In with 4 O has 24% (and gains 0.77 e), In with 5 O has 6% (and gains 0.20 e)", "closest_of_those_metals": "In–In at 3.11 Å, against 3.53 in the perfect film"}, "film's_change": {"furthest_move": "O by 0.36 Å"}, "atoms_within_3.5_Å_xyz": "In 0.68 1.10 1.04; In 0.39 0.38 -1.97; In 0.46 -2.13 0.33; O -1.40 -1.64 1.14; O -1.70 0.38 -1.72; O 0.36 -1.86 -1.75; In -2.74 -0.19 0.03; O 0.55 -0.20 2.86; O 2.37 1.06 -1.52; O -2.54 0.75 1.85; O 2.85 1.02 1.39; O 0.65 3.28 0.21; In -1.52 -0.51 3.07; O 2.05 -2.34 1.55", "trapped_electrons'_Kohn–Sham_level_eV": {"r²SCAN": -0.13, "HSE06": -0.54, "DD-PBE0": -1.09, "HISS": -0.96, "HSE06, relaxed": -0.66}, "formation_energy_eV": {"r²SCAN": 2.9, "HSE06": 2.72, "DD-PBE0": 2.71, "HISS": 3.27, "HSE06, relaxed": 2.71}}], "level_(+2/0)_from_the_conduction_edge_eV": {"r²SCAN": 1.19, "HSE06": 1.09, "DD-PBE0": 0.82, "HISS": 0.85, "HSE06, relaxed": 1.04}, "stable_charge_at_the_conduction_edge,_before_any_hop": {"r²SCAN": "+2", "HSE06": "+2", "DD-PBE0": "+2", "HISS": "+2", "HSE06, relaxed": "+2"}, "those_methods_agree_on_it": true, "levels_with_every_charge_at_the_chosen_site_eV": {"(+1/0)": {"r²SCAN": 0.13, "HSE06": -0.07, "DD-PBE0": -0.33, "HISS": -0.42, "HSE06, relaxed": -0.1}}, "repeats": [{"method": "Exact exchange with RPA correlation in our DFT code, on r²SCAN's orbitals, with a screening cutoff of 200 eV and at the same k-point and structures. The program warns of so coarse a mesh, but in one InGaZnO₄ cell a 2×2×2 one moved a level and two barriers by under 0.01 eV (about 1% of a barrier). The gap and the edge are G₀W₀'s, on r²SCAN, with a 2×2×2 mesh and a screening cutoff of 100 eV, and the images' correction is r²SCAN's.", "cell's_gap_eV": 2.1, "level_(+2/0)_from_the_conduction_edge_eV": 0.84}], "notes": ["At charge +1, in r²SCAN, the highest filled level lies over the conduction edge or within 0.6 eV of it, so in a larger cell the band may take its electrons.", "At charge 0, in r²SCAN, the highest filled level lies over the conduction edge or within 0.3 eV of it, so in a larger cell the band may take its electrons."], "note_on_the_runs": "A run of rough relaxations has up to four, with the time of all and the steps of the longest.", "run_times": ["rough r²SCAN relaxations of a search, in our DFT code, 26 runs (149 to 150 atoms): 38 to 1,678 s each on 4 vCPUs (AMD EPYC, Intel Xeon).", "relaxations with a learned potential, and not DFT (149 atoms): 3 s on one shared H100.", "r²SCAN relaxation and single point, in our DFT code, 5 runs (149 to 150 atoms): 137 to 759 s each on 8 vCPUs (AMD EPYC, Intel Xeon).", "single points in HSE06, DD-PBE0, HISS, with the search for lower states, in our DFT code, 3 runs (149 atoms): 567 to 2,956 s each on 16 vCPUs (AMD EPYC).", "HSE06 relaxation and single point, in our DFT code, 3 runs (149 atoms): 312 to 1,631 s each on 16 vCPUs (AMD EPYC).", "the molecule O₂ in each method, in our DFT code (2 atoms): 202 s on 8 vCPUs (AMD EPYC).", "r²SCAN force constants by finite differences, in our DFT code (150 atoms): 510 s on 8 vCPUs (Intel Xeon).", "single point with r²SCAN, then GW, in our DFT code (150 atoms): 32 s on one H100.", "single point with r²SCAN, then the RPA, in our DFT code, 2 runs (149 atoms): 77 to 79 s each on one H100.", "single points in HSE06, DD-PBE0, HISS, with the search for lower states, in our DFT code (150 atoms): 41 s on one H100.", "HSE06 relaxation and single point, in our DFT code (150 atoms): 18 s on one H100.", "single points in r²SCAN, HSE06, DD-PBE0, HISS, with the search for lower states, in our DFT code (150 atoms): 2,017 s on 32 vCPUs (AMD EPYC).", "single points in HSE06, with the search for lower states, in our DFT code (150 atoms): 684 s on 32 vCPUs (AMD EPYC)."]}